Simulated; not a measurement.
{"material": "amorphous Ni₅₄Pt₂₈Al₁₈", "nominal_atomic_percent": {"Al": 18.0, "Ni": 54.0, "Pt": 28.0}, "how_its_cells_were_made": "The learned potential PET-MAD-S 1.6 cooled 6 melts of about 100 atoms (starting temperature 1800 to 2200 K) at 19 to 200 K/ps, with its pressure corrected to DFT's, to 45% of their starting temperature, and then to 300 K in a few ps. VASP, in r²SCAN at one k-point, without spin, then relaxed each glass's atoms and volume at 0 K. So fast a quench leaves more disorder than a real glass has, and the composition may really crystallise or unmix.", "cells": 6, "density": {"method": "The volume that VASP's r²SCAN gave after the learned potential's quench.", "known_error": "Against 31 measured amorphous metals it was 3% high on average, and its root-mean-square error in a change was 9%.", "g_per_cm3": 12.0}, "resistivity": {"method": "Calculated by the Kubo–Greenwood formula, in r²SCAN without spin, by our plane-wave PAW DFT code, at 500 eV on a shifted 3×3×3 mesh. The formula's delta function is broadened to a half-width of 0.1 eV at 1/e of its height. The cells' conductivities are averaged over the axes and then over the cells. The structure is VASP's relaxed one, with no thermal motion, so the temperature enters only by the Fermi function. Spin–orbit coupling, localisation beyond the cell, and a real sample's impurities, voids and surfaces are left out.", "known_error": "It narrowly missed our bar on 93 measured amorphous metals with under 40% of Mn, Fe and Co. It was about 10% low on average, and the root-mean-square error of the logarithm was 26% (32% among films), against 53% for one constant. By a split made afterwards, the 71 that are based on transition metals give 21% against 28%, with 83% of clearly different pairs in the right order, where our bar is 85%. All ten that measure over 300 µΩ cm came out at 0.4 to 0.7 of that. Only one of the 93 held nitrogen, and none was a boride or phosphide of an early transition metal.", "numerical_tests": "In tests on other cells, a 4×4×4 mesh moved seven resistivities by −2 to +7%. In PBEsol, 200 atoms moved three glasses' by about 1%, and raised a better conductor's by 19%. Our own sum on VASP's matrix elements agreed within 3% in three cells, in r²SCAN and PBEsol.", "cautions": ["Some of these results are doubtful; see the notes after them."], "at_300_k_microohm_cm": 93.5, "its_standard_error_over_the_cells": 1.0, "by_cell_microohm_cm": {"1": 91.9, "2": 90.3, "3": 96.7, "4": 93.1, "5": 95.5, "6": 93.8}, "at_other_broadenings_microohm_cm": {"0.05 eV": 90.2, "0.2 eV": 102.0, "0.4 eV": 116.0}, "notes_on_the_results": {"cautions": ["In cells 3 and 4, Bragg reflections are stronger than in most of our glasses, and such partial order can lower the resistivity.", "In cells 1, 3, 4 and 5, the program found no broadening at which the conductivity is level at 300 K.", "Among the 16 checked alloys that were calculated at under 100 µΩ cm, one constant did nearly as well as this method (27% against 24%), and so good a conductor can need a larger cell."]}}, "thermal_conductivity": {"method": "The electrons' part is from the same Kubo–Greenwood sums, in r²SCAN without spin, by our plane-wave PAW DFT code. The vibrations' part is by the harmonic theory of Allen and Feldman, in r²SCAN without spin, by our plane-wave PAW DFT code. That relaxed the atoms of cells 1 and 2 again, and found the force constants by perturbation theory, at 500 eV and Γ with the levels smeared by 0.2 eV. They were interpolated to 4×4×4 wavevectors, and the theory's delta function was given a standard deviation of 0.58 to 0.59 meV. The structure is frozen at every temperature. Anharmonicity and the long free paths of sound waves are left out.", "known_error": "It failed our check on 17 totals from laboratories, with a root-mean-square error of the logarithm of 44%, against 42% for a guess from one resistivity for all. Without one paper's three Fe–Sn films, whose values are indirect, those are 27 and 39%. By a split made afterwards, the seven non-magnetic ones, all bulk glasses of Zr or Pd, give 9 and 15%, but are too few to judge by. The electrons' part has the resistivity's error. In five non-magnetic glasses the vibrations' part was 0.4 to 0.8 of what the measured total leaves after the Wiedemann–Franz law. Only room temperature was compared.", "total_at_300_k_w_per_m_k": 8.43, "electrons_part_at_300_k_w_per_m_k": 7.93, "their_lorenz_number_v2_per_k2": 2.47e-08, "vibrations_part_at_300_k_w_per_m_k": 0.5, "total_by_temperature_w_per_m_k": {"100 K": 3.0, "150 K": 4.38, "200 K": 5.74, "250 K": 7.09, "300 K": 8.43, "400 K": 11.1, "500 K": 13.9, "600 K": 16.7}}, "thermopower": {"method": "The same Kubo–Greenwood sums, in r²SCAN without spin, by our plane-wave PAW DFT code.", "known_error": "It isn't converged in the mesh or the broadening, and halving or doubling that flipped its sign in about a third of 270 alloys. In three papers' nine glasses, eight of them based on Ca or Ga, its sign was right, and its root-mean-square error was 4 µV/K, against 6 for guessing zero. It didn't follow their changes with composition.", "at_300_k_microvolt_per_k": 0.5, "its_standard_error_over_the_cells": 0.7, "at_other_broadenings_microvolt_per_k": {"0.05 eV": -0.4, "0.2 eV": 3.1}}, "density_of_states": {"method": "Our sums over the same levels, in r²SCAN without spin, by our plane-wave PAW DFT code, each broadened by exp(−x²/s²) with s = 0.15 eV, and counting both spins.", "known_error": "It wasn't checked against measurements. A measured Sommerfeld coefficient is larger than the bare one, by the electrons' coupling to vibrations and spins.", "at_the_fermi_level_per_ev_and_atom": 1.2, "bare_sommerfeld_coefficient_mj_per_k2_and_mole_of_atoms": 2.8, "by_depth_below_the_fermi_level_per_ev_and_atom": {"0.5 eV": 1.99, "1 eV": 1.96, "1.5 eV": 1.68, "2 eV": 1.57, "2.5 eV": 1.5, "3 eV": 1.3, "3.5 eV": 1.14, "4 eV": 1.05, "4.5 eV": 1.02, "5 eV": 0.92, "5.5 eV": 0.8, "6 eV": 0.52, "6.5 eV": 0.32, "7 eV": 0.23, "7.5 eV": 0.2, "8 eV": 0.14}}, "thermodynamics": {"method": "Our harmonic sums over the modes of cells 1 and 2, in r²SCAN without spin, by our plane-wave PAW DFT code, at constant volume and with no part for electrons or spins.", "known_error": "They weren't checked against measurements. They leave out anharmonicity, expansion, the glass transition and the configurational entropy.", "heat_capacity_j_per_g_k": {"100 K": 0.161, "150 K": 0.208, "200 K": 0.232, "250 K": 0.245, "300 K": 0.253, "400 K": 0.262, "500 K": 0.266, "600 K": 0.268}, "vibrational_entropy_at_300_k_j_per_k_and_mole_of_atoms": 32.9, "zero_point_energy_mev_per_atom": 34.2}, "notes_on_the_results": {"remarks": ["5 of the 6 melts showed Bragg peaks at first, and ended amorphous only when cooled again, faster."]}, "run_times": ["r²SCAN ground state and Kubo–Greenwood sums in our DFT code, 6 runs (100 atoms): 208 to 246 s each on 16 vCPUs (AMD EPYC).", "r²SCAN relaxation, perturbation theory and Allen–Feldman sums in our DFT code, 2 runs (100 atoms): 773 to 789 s each on 16 vCPUs (AMD EPYC)."]}